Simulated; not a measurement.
{"formula": "Al8SbAs7", "space_group": "F-43m", "property": "barrier to an ion's migration", "of": {"ion": "Al", "charge": 3, "mechanism": "vacancy", "path": "the easiest"}, "method": {"name": "HSE06 in a supercell, on paths from nudged elastic bands in the learned potential PET-MAD", "program": "The DFT code, with UPET 0.3.1 and ASE 3.30 for the paths", "known_error": "In our tests on 21 barriers of charged defects in insulators, nearly all of them vacancies, HSE06 missed the measured one by 0.16 eV on average and was too low in 17, where r²SCAN missed by 0.13 eV; none of those had a charge of over 2, for which supercells err more."}, "notes": ["The barrier is the least energy, above the lowest form of one isolated vacancy, at which the hops that were found join into an endless path. The energy to make the vacancy, its binding to other defects, and zero-point motion are left out.", "The potential's own values come from structures that the learned potential PET-MAD relaxed and DFT didn't. The potential was trained on r²SCAN, and has no notion of charge.", "HSE06 samples the supercell's whole zone with one special k-point.", "The limiting hop is that of DFT's path, and needn't be the one that sets the potential's own barrier.", "An element's sites are numbered in the order in which the structure lists them.", "Fixed settings of the search for hops, unless a run says otherwise: BFGS relaxes the defect's forms to 0.015 eV/Å or for 150 steps, whichever comes first. A band starts with 5 to 9 images between its ends, and has springs of 1 eV/Å² and the improved tangent. FIRE moves it to 0.3 eV/Å or for 25 steps, and then, with its top image climbing and looser limits for the others, to 0.04 eV/Å or for 80 steps. A band that passes a resting place is split there. A top image that hasn't settled is then moved on its own, by BFGS. A hop is given up if its ends relax to other places, if over 0.12 eV/Å is left on its top image, or if an atom jumps over 2.2 Å between images. In a larger cell BFGS relaxes each form and saddle to 0.01 eV/Å or for 110 steps, with a saddle kept from moving along its band. Any band still running 120 minutes into the search is stopped, and so is any relaxation at 180 minutes.", "Fixed settings of DFT's correction of a hop: it takes up to 10 quasi-Newton steps, which start from the potential's force constants and move no atom over 0.2 Å. They end once the next is predicted to change the energy by under 0.02 eV, or 0.06 after the last that is allowed, and that change is added. A saddle whose first forces reach 0.15 eV/Å (rms) is also tested by a step off it, if any step is left. HSE06 takes its own such steps after the semilocal functional's, from that one's geometry and force constants wherever it has settled the cell.", "The values leave out spin–orbit coupling.", "The remaining notes are on the crystal's structure and ground state.", "The gap in r²SCAN is typically 20 to 30% too narrow, by our tests.", "With spin–orbit coupling a gap in r²SCAN is usually too narrow, so it needn't be nearer the real one than the gap without."], "caution": "Some of these results are doubtful; see the notes after them.", "structure": {"cell": {"a": 11.485}, "sites": [["Al", "16e", 0.13, 0.13, 0.13], ["Al", "16e", 0.6246, 0.6246, 0.6246], ["Sb", "4a", 0, 0, 0], ["As", "4b", 0.5, 0.5, 0.5], ["As", "24g", 0.5004, 0.25, 0.25]], "relaxed_in": "r²SCAN", "starting_structure": "an ordered model of a disordered alloy, made by putting other elements into a structure from the Materials Project or the Crystallography Open Database and relaxing it with the learned potential PET-OMat"}, "values": {"barrier_eV": 2.01, "path_crosses_the_crystal": "in all three directions", "hops_calculated_in_DFT": [{"between": "Al1 and Al1", "length_Å": 3.9, "direction": "along ⟨110⟩", "saddle_above_the_lowest_form_eV": 1.84}, {"between": "Al1 and Al1", "length_Å": 4.22, "direction": "along ⟨110⟩", "saddle_above_the_lowest_form_eV": 2.01}], "neighbours_of_the_moving_ion": {"at_the_limiting_saddle": "1 Sb at 2.48 Å and 2 As at 2.54 Å", "nearest_other_atom_there": "As at 3.07 Å", "nearest_Sb_there_had_they_not_moved": "2.27 Å", "nearest_Sb_when_it_is_on_its_lattice_site": "1 at 2.59 Å"}, "by_the_learned_potential_alone": {"barrier_without_size_correction_eV": 1.38, "energies_along_the_limiting_hop_without_size_correction_eV": [0.0, 0.18, 0.95, 1.35, 1.27, 1.13, 1.18, 1.09, 0.72, 0.19, 0.0], "limiting_hop_bows_by_Å": 0.9}}, "ground_state": {"method": "r²SCAN", "program": "dft", "energy_above_hull_meV_per_atom": 20, "magnetic_order": "none"}, "notes_on_the_results": {"notes": ["The supercell has 64 atoms and repeats every 11.5 Å, with the crystal's lattice held. The vacancy is made by removing Al³⁺, against a uniform background charge, so no polaron goes with it. A real vacancy may take a lower charge than that. The lattice is r²SCAN's, and HSE06's own could give another barrier. The potential has no notion of charge, so its own energies may be those of another charge.", "As the potential relaxes it in this supercell, without DFT, the vacancy is lowest at Al1. It is 0.77 eV higher at Al2.", "The barrier isn't corrected for the strain between the defect and its periodic copies, which is often worth 0.1 eV. The potential's correction, from a cell of 256 atoms (19.9 Å), wasn't applied, since the potential is too far from HSE06 here. By a sum over point charges, the charge's interaction with its copies makes the barrier too high by about 1.2 eV divided by the static permittivity, which wasn't calculated.", "In the potential, and before any correction for the cell's size, the limiting hop has a resting place on the way, 0.22 eV below the saddle.", "For comparison, r²SCAN by the DFT code puts the limiting saddle 2.02 eV above the same form of the vacancy, in the same supercell, where HSE06 has 2.01.", "On the vacancy and the saddle as r²SCAN had relaxed them, HSE06 found forces of 0.05 and 0.05 eV/Å (rms), so small that the gain from relaxing was only estimated.", "In the supercell the potential has 1.35 eV for the saddle that limits its own easiest path, and on the same structures, with no atom moved, a second potential, PET-OMat, has 1.38 eV.", "The search follows a limited number of forms and hops, and can miss a lower path. Of 7 candidate hops, 2 were followed to a saddle."]}, "run_times": {"this_property": ["HSE06 single point, 5 runs: from 10 s (16 atoms, 16 k-points) to 60 s (63 atoms, 1 k-point, charged cell) on 16 vCPUs (AMD EPYC), summing to 3.9 min.", "The learned potential PET-MAD, relaxations and nudged elastic bands for a vacancy's hops (63 atoms, at least 2 paths, minima and saddles relaxed again with 255 atoms): 2.3 min on 16 vCPUs (Intel Xeon).", "The learned potential PET-MAD, finite-difference Hessian to precondition DFT's steps, 3 runs (63 atoms): 58 to 59 s each on 4 vCPUs (AMD EPYC), summing to 2.9 min.", "r²SCAN single point, 19 runs (63 atoms, 1 k-point, charged cell): 13 to 25 s each on 4 vCPUs (AMD EPYC), summing to 6.1 min.", "Together these used 2.3 vCPU-hours."]}}